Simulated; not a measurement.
{"formula": "K2SrCu2Cl6", "space_group": "C2/m", "property": "relaxed structure and formation energy", "method": {"name": "r²SCAN+rVV10", "program": "dft"}, "notes": ["A learned potential took the relaxation's first steps, and DFT finished it. No distortion of lower symmetry was looked for, except any that an order of spins or orbitals brings, so the crystal may be unstable against one.", "The hull is built from a list of measured and predicted phases of these elements, in the same method. Most of those were relaxed by a learned potential and then loosely by DFT, which in a few left the potential's cell as it was.", "In our tests the cohesive energies of 22 transition metals missed by 0.4 eV per atom on average, and a compound carries its elements' errors in proportion.", "A label such as Cl1 counts that element's sites, in the structure's order.", "The formation energy is relative to bcc K, fcc Sr (ferromagnetic in r²SCAN+rVV10, unlike the real metal; the moments lower that metal by about 8 meV per Sr atom), fcc Cu and Cl₂ molecules.", "Our list of phases has no other structure of this formula, so none was compared.", "r²SCAN binds monovalent Cu in halides too weakly against divalent Cu and the metal, by 0.3 to 0.5 eV for each Cu atom in our tests against measurement. So it makes the real CuCl, CuBr and CuI unstable, and halides with less Cu too stable.", "r²SCAN+rVV10 puts Cu's and Ag's filled d levels too high, so such a compound's gap is typically 1 to 2 eV too narrow, and can close."], "values": {"formation_energy_eV_per_atom": -1.798, "energy_above_hull_meV_per_atom": 74, "cohesive_energy_eV_per_atom": 3.61, "band_gap_eV": 2.67, "gap_is_direct": false, "least_direct_gap_eV": 2.71, "density_g_per_cm3": 2.78, "volume_Å3_per_atom": 27.43, "magnetic_order": "none", "dimensions_of_bonding": 3, "is_polar": false, "nearest_neighbours_Å": {"Cu–Cl": 2.21, "Sr–Cl": 2.85, "K–Cl": 3.1}, "neighbours": {"K": "7 Cl (5 at 3.10 to 3.19 and 2 at 3.89 Å) [2 more Cl at 4.14 Å]", "Sr": "6 Cl at 2.85 Å [SrCl₆ octahedron, angles 82 to 98°]", "Cu": "3 Cl (1 at 2.21 and 2 at 2.24 Å) and 1 Cu at 2.62 Å [CuCl₃, with angles of 108 and 123°]", "Cl1": "1 Cu at 2.21 Å, 1 Sr at 2.85 Å and 3 K (1 at 3.10 and 2 at 3.89 Å)", "Cl2": "1 Cu at 2.24 Å, 1 Sr at 2.85 Å and 2 K at 3.12 and 3.19 Å"}, "shortest_distances_of_other_pairs_Å": {"K–Cu": 3.93}, "lowest_mixture_of_other_formulas": [{"formula": "K2Cu2Cl5", "space_group": "Ima2", "share_of_atoms": 0.545, "formation_energy_eV_per_atom": -1.447, "structure_is_from": "Alexandria"}, {"formula": "KSr2Cl5", "space_group": "P2_1/c", "share_of_atoms": 0.364, "formation_energy_eV_per_atom": -2.785, "structure_is_from": "the Materials Project"}, {"formula": "Cu", "share_of_atoms": 0.061}, {"formula": "KCl", "space_group": "Fm-3m", "share_of_atoms": 0.03, "formation_energy_eV_per_atom": -2.288, "structure_is_from": "the Materials Project"}], "energy_above_that_mixture_meV_per_atom": 74}, "structure": {"cell": {"a": 12.623, "b": 7.366, "c": 7.482, "beta": 119.84}, "sites": [["K", "4i", 0.2323, 0, 0.6958], ["Sr", "2a", 0, 0, 0], ["Cu", "4i", 0.4553, 0, 0.2998], ["Cl", "4i", 0.2533, 0, 0.1264], ["Cl", "8j", 0.0669, 0.2535, 0.3277]], "relaxed_in": "r²SCAN+rVV10", "before_relaxation": {"source": "a calculated one from the Alexandria database", "space_group": "C2/m", "cell": {"a": 12.771, "b": 7.504, "c": 7.751, "beta": 119.96}, "sites": [["K", "4i", 0.2281, 0, 0.689], ["Sr", "2a", 0, 0, 0], ["Cu", "4i", 0.4549, 0, 0.288], ["Cl", "4i", 0.2528, 0, 0.1154], ["Cl", "8j", 0.0654, 0.2533, 0.3198]]}}, "notes_on_the_results": {"notes": ["Through its 6 Cl, Sr shares corners with 6 Cu. Through its 3 Cl, Cu shares corners with 3 Sr. That count leaves out K.", "No moments survive from a start with parallel spins.", "The band gap is indirect, from the zone-boundary point k = (0, 0, 0.5) to Γ. The least direct gap lies at Γ. Here k is in the reciprocal axes of the conventional cell."], "on_the_method": {"known_error": "On compounds with a large volume per atom in our tests, it missed measured formation enthalpies by 0.06 eV per atom and volumes by 1.7% on average. Its competing phases and elements may have used any of our builds. Put on one zero, their energies agreed within 0.13 meV per atom in nine of ten, but about one magnetic run in fifty ended in another state."}}, "run_times": {"relaxation_and_ground_state": ["The learned potential PET-MAD, first guess at the structure, which DFT may not use (11 atoms): 12 s on 4 vCPUs (AMD EPYC).", "r²SCAN+rVV10 single point (11 atoms, 3×3×3 k-mesh, spin-polarised): 25 s on 4 vCPUs (Intel Xeon).", "r²SCAN+rVV10 single point (11 atoms, 5×5×5 k-mesh): 13 s on 16 vCPUs (Intel Xeon).", "r²SCAN+rVV10 relaxation (11 atoms, 3×3×3 k-mesh, 5 steps): 9 s on 16 vCPUs (Intel Xeon).", "r²SCAN+rVV10 single point with band energies (11 atoms, 30 k-points, bands at 85 k-points): 11 s on 16 vCPUs (Intel Xeon).", "r²SCAN+rVV10 single point with band energies (11 atoms, 30 k-points, bands at 21 k-points): 14 s on 4 vCPUs (Intel Xeon).", "Together these used 12 vCPU-minutes."]}}